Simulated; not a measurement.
{"formula": "MgInGaSn", "space_group": "F-43m", "property": "orbital make-up of the electronic states", "method": {"name": "r²SCAN, with Löwdin's projections of the states", "program": "our DFT code", "known_error": "In our tests on 61 crystals, our DFT code and VASP agreed within 0.05 eV on a centre and 1 point on a share nine times in ten, but another choice of orbitals often changes a share by 10 to 60% of itself, and typically moves a centre by 0.1 eV, or by 0.3 for an early metal's d and 0.7 for a metal's p."}, "notes": ["Our DFT code projects the states on free atoms' orbitals, made orthogonal by Löwdin's method, and our own script averages over energy, so counts and shares are approximate.", "A shell's centre is the mean energy of the middle 80% of its filled states, over all its element's atoms, and its marks are the means around their 10% and 90% points. Its count includes its share of the bonds, so a formally empty shell has one too.", "Energies are from the Fermi level, and states are counted down to −17 eV. A shell may have gaps between its marks, so its centre is a mean and needn't be a level. Weight in a distant band can pull a mark far out, and the centre too.", "Densities of states are of both spins, and are converged to about 5%, except beside narrow peaks and in dips. Those at the Fermi level are averaged over about 0.1 eV, so beside a steep edge they take in its tail.", "The rest of the states lies in shells that aren't named, such as most elements' outer s, or in no orbital, as between the atoms. Most metals' empty p shells aren't projected on, so their neighbours' counts and shares take in part of that weight.", "These states are calculated without spin–orbit coupling, which would split In 5p and Sn 5p.", "The remaining notes are on the crystal's structure and ground state.", "r²SCAN puts grey tin, the reference for Sn, about 0.1 eV per atom too far below white tin, the metal (against the real difference in Mehl et al., arXiv:2010.07168). So a metal's formation energy can be about 0.1 eV too high for each Sn atom, as our fit to measured intermetallics also finds, with a wide scatter. That changes its energy above the hull only where elemental Sn is a competing phase."], "structure": {"cell": {"a": 7.196}, "sites": [["Mg", "4a", 0, 0, 0], ["In", "4c", 0.25, 0.25, 0.25], ["Ga", "4b", 0.5, 0.5, 0.5], ["Sn", "4d", 0.75, 0.75, 0.75]], "relaxed_in": "r²SCAN", "starting_structure": "a calculated one from the Alexandria database"}, "values": {"filled_shells": {"In 5s": {"electrons_per_atom": 1.5, "centre_eV": -4.76, "lower_mark_eV": -8.5, "upper_mark_eV": -1.1}, "In 5p": {"electrons_per_atom": 2.0, "centre_eV": -3.65, "lower_mark_eV": -8.7, "upper_mark_eV": -0.6}, "Ga 4s": {"electrons_per_atom": 1.5, "centre_eV": -5.0, "lower_mark_eV": -9.3, "upper_mark_eV": -0.9}, "Ga 4p": {"electrons_per_atom": 1.9, "centre_eV": -4.17, "lower_mark_eV": -8.5, "upper_mark_eV": -0.9}, "Sn 5s": {"electrons_per_atom": 1.6, "centre_eV": -6.7, "lower_mark_eV": -9.6, "upper_mark_eV": -1.9}, "Sn 5p": {"electrons_per_atom": 2.7, "centre_eV": -3.08, "lower_mark_eV": -7.1, "upper_mark_eV": -0.6}}, "states_at_the_fermi_level_per_eV_per_atom": 0.28, "mean_states_per_eV_per_atom_in_ranges_from_the_fermi_level": {"−1.5 to 0 eV": 0.39, "−0.3 to 0 eV": 0.29, "0 to 0.3 eV": 0.39, "0 to 1.5 eV": 0.47}, "shares_at_the_fermi_level_percent": {"In 5p": 32, "Sn 5p": 25, "Ga 4p": 15, "Ga 4s": 7, "In 5s": 6, "Sn 5s": 4, "the rest": 11}, "states_at_the_fermi_level_per_eV_per_atom_of_its_element": {"In 5s": 0.071, "In 5p": 0.36, "Ga 4s": 0.085, "Ga 4p": 0.17, "Sn 5s": 0.046, "Sn 5p": 0.28}}, "ground_state": {"method": "r²SCAN", "program": "our DFT code", "energy_above_hull_meV_per_atom": 181, "magnetic_order": "none"}, "notes_on_the_results": {"notes": ["Within 1.5 eV of the Fermi level the density of states, per eV and atom and averaged over about 0.1 eV, is highest (0.62) at −0.70 eV. It stays above half of that from −1.03 to −0.33 eV. Within 1.5 eV of the Fermi level it is lowest (0.28) at the Fermi level."]}, "run_times": {"this_property": ["Our DFT code, r²SCAN single point with density of states (4 atoms, 9×9×9 k-mesh, 16×16×16 k-mesh for the density of states): 16 s on 4 vCPUs (AMD EPYC)."]}}